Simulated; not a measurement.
{"formula": "YInF6", "space_group": "Fm-3m", "property": "doping limits", "method": {"name": "r²SCAN supercells of the charged native defects, at one k-point, corrected for their size, and set against HSE06's band edges", "program": "VASP 6.6.1, with our DFT code for the band edges and the permittivity, and pydefect 0.10.1 for the correction", "known_error": "Where two crystals' limits differed by 0.75 eV or more, the one with the lower value had reached the higher measured carrier density in 26 of 26 p-type pairs, mostly against three oxides, and 36 of 47 n-type ones, and in wide gaps the limits can be too hopeful by 0.7 eV or more."}, "notes": ["The limits are from vacancies of Y, In and F; interstitial Y, In and F; the antisites F on Y, F on In, Y on F, In on F and In on Y. Net charges are in brackets, with any spin. With its electrons paired, each is taken at its usual charges, or, if it has none, at growing charges of both signs, up to one that is too great for it, and beyond 4 only as far as its ions' full charges lead. Unpaired electrons are tried where one of those states has a level for them. A listed state needn't be the defect's stable one anywhere in the gap, and at a high charge may include carriers that the host traps beside it. The supercell has 48 atoms, and its images lie 10.4 Å apart. There, at one mean-value k-point, away from Γ, VASP relaxed 59 defect structures with PBEsol, and then, with r²SCAN, each defect's best at each charge that it held. A relaxation stops, often at its first step in the second functional, once it is predicted to gain under 4 meV more in the first or 8 meV in the second, and that gain is counted. One that runs out of steps may have up to 50 meV left. The size correction (after Kumagai and Oba) uses a static permittivity of 5.5.", "A limit is the Fermi level at which the first of these native defects costs nothing, and says nothing of whether a dopant dissolves or is shallow. The growth may be as rich in F as the element is at 0 K, and isn't limited by the hot gas.", "The remaining notes are on the crystal's structure and ground state.", "The gap of a halide in r²SCAN is typically 25 to 35% too narrow, by our tests."], "caution": "Some of these results are doubtful; see the notes after them.", "structure": {"cell": {"a": 8.488}, "sites": [["Y", "4a", 0, 0, 0], ["In", "4b", 0.5, 0.5, 0.5], ["F", "24e", 0.2558, 0, 0]], "relaxed_in": "r²SCAN", "starting_structure": "a calculated one from the Alexandria database"}, "values": {"host_band_gap_eV": 8.29, "p_type_limit_above_valence_band_eV": null, "n_type_limit_below_conduction_band_eV": 1.34, "growth_for_these_limits": "the best for each doping", "are_only_lower_bounds": true}, "ground_state": {"method": "r²SCAN", "program": "our DFT code", "energy_above_hull_meV_per_atom": 53, "magnetic_order": "none"}, "notes_on_the_results": {"notes": ["Aligned by the mean electrostatic potential, HSE06's valence-band top lies 1.10 eV below r²SCAN's, and its conduction-band bottom 0.31 eV above r²SCAN's, whose gap is 6.89 eV with the supercell's settings. The chemical potentials are bounded by the crystal's competing phases, calculated in our DFT code with r²SCAN at 0 K. Any lower form of its own formula is ignored. These energies put the crystal 53 meV per atom above its competing phases of other formulas, so it is taken as level with them, which narrows the chemical potentials' range or fixes them. No growth is in equilibrium with so unstable a crystal. Its own atoms' chemical potentials are on average 0.05 eV higher than those that are used, and one element's may be many times that, which could shift a limit either way.", "p-type limit: not settled, since a calculation gave no energy for F on Y (+) and the whole cell rearranged around F on Y (4+), which might pin first. The structures that did settle put it at 0.58 eV or more, counted from the valence-band top into the gap. With the Fermi level at that value, interstitial Y (3+) costs nothing. This is with chemical potentials, counted from the elements at 0 K, of −17.94 eV for Y, −11.22 eV for In and 0.00 eV for F, in equilibrium with F₂, solid InF₃ from the Materials Project and solid YF₃ from the Materials Project.", "In that growth, with the Fermi level at the valence-band top, the formation energies, in the order in which the donors would pin it, are −1.73 eV for interstitial Y (3+), −0.46 eV for interstitial F (+), −1.27 eV for interstitial In (3+), −0.88 eV for Y on F (4+), −0.16 eV for the F vacancy (+), −0.10 eV for F on Y (2+, spin 1), −0.13 eV for F on Y (3+, spin 3/2), 0.43 eV for F on In (2+, spin 1), 3.18 eV for Y on F (3+, spin 1/2), 2.43 eV for interstitial In (2+, spin 1/2), 6.18 eV for In on F (2+), 5.81 eV for interstitial In (+) and 11.46 eV for In on F (+, spin 1/2). For interstitial Y (2+), Y on F (2+), In on F (4+) and In on F (3+) there is only a rough estimate from PBEsol, by which each would pin the Fermi level later. Interstitial Y (3+) has 12 F at 2.49 to 2.64 Å.", "n-type limit: 1.34 eV, counted from the conduction-band bottom into the gap. With the Fermi level there, interstitial F (−) costs nothing. This is with chemical potentials, counted from the elements at 0 K, of −6.78 eV for Y, −0.05 eV for In and −3.72 eV for F, in equilibrium with solid InF₃ from the Materials Project, solid YF₃ from the Materials Project and solid InF₂ from Alexandria. The limit depends on how stable solid InF₂ really is, for which only a predicted structure was used.", "In that growth, with the Fermi level at the conduction-band bottom, the formation energies, in the order in which the acceptors would pin it, are −1.34 eV for interstitial F (−), −0.68 eV for In on Y (−, spin 1/2), −0.61 eV for In on Y (2−), 0.00 eV for the F vacancy (−), 0.73 eV for the Y vacancy (3−), 0.87 eV for the In vacancy (3−), 4.60 eV for the Y vacancy (2−, spin 1/2), 5.15 eV for the In vacancy (2−, spin 1/2) and 13.38 eV for F on In (−, spin 3/2). Where a defect costs more at a greater charge, by these energies it never takes that charge with the Fermi level in the gap. For F on Y (2−), F on Y (4−), F on In (2−), F on In (4−), F on In (3−), Y on F (2−), In on F (2−) and In on F (4−) there is only a rough estimate from PBEsol, by which each would pin the Fermi level later. Interstitial F (−) has 1 In at 2.17 Å, 1 Y at 2.23 Å and 2 F at 2.41 to 2.60 Å, and one F atom has moved 1.2 Å away from it.", "HSE06 often falls short in a gap this wide. DD-RSH-CAM, a hybrid whose exact exchange follows the crystal's screening in r²SCAN, puts the band edges 13.3 eV apart, by our DFT code and without spin–orbit coupling. With its edges in place of HSE06's, the same defects would give an n-type limit of 2.71 eV. That can't be trusted across so large a difference, but the limits from HSE06 are probably too hopeful.", "F on In (4+) and F on In (3+) are left out, since each doesn't hold that charge here, and takes electrons from the valence band or from distant atoms. Y on F (4−) is left out, since it doesn't hold that charge here, and gives electrons to the conduction band or to distant atoms. Whether a defect holds a charge was tested only in PBEsol or r²SCAN, so a state that is left out might be held with the Fermi level between r²SCAN's band edge and HSE06's. One of the runs for each of F on Y (2+, spin 1), F on In (2+, spin 1), F on In (4+) and F on In (4−) gave no usable energy, so a cheaper form may have been missed."]}, "run_times": {"this_property": ["Our DFT code, r²SCAN single point (8 atoms, 4×4×4 k-mesh): 7 s on 4 vCPUs (Intel Xeon).", "Our DFT code, HSE06 single point (8 atoms, 3×3×3 k-mesh): 4 s on 16 vCPUs (AMD EPYC).", "Our DFT code, r²SCAN single point with band energies (8 atoms, 5×5×5 k-mesh, bands at 4 k-points): 8 s on 4 vCPUs (Intel Xeon).", "Our DFT code, r²SCAN DFPT Γ-point phonons, permittivity and Born charges with their ground state (8 atoms, 4×4×4 k-mesh, further k-points of its own for the field's response): 26 s on 4 vCPUs (AMD EPYC).", "pydefect, finite-size charge corrections, 78 runs: 1 to 4 s each on 4 vCPUs, summing to 2.9 min.", "Our DFT code, r²SCAN DFPT permittivity and Born charges with their ground state (8 atoms, 4×4×4 k-mesh, further k-points of its own for the field's response): 16 s on 4 vCPUs (AMD EPYC).", "Our DFT code, RPA@r²SCAN dielectric matrix at one q-point with its ground state (8 atoms, 4 k-points, 638 empty bands, 150 eV screening cutoff): 6 s on 16 vCPUs (Intel Xeon).", "Our DFT code, DD-RSH-CAM single point (8 atoms, 3×3×3 k-mesh): 10 s on 16 vCPUs (Intel Xeon).", "Its runs, timed or not, include those on the perfect crystal, and any on an element, but not those behind its hull of competing phases."]}}